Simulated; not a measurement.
{"formula": "Y2V2O7", "space_group": "Fd-3m", "property": "core-level shift in X-ray photoemission", "of": {"line": "O 1s", "reference": "IrO₂, in space group 136"}, "method": {"name": "r²SCAN without a U or spin–orbit coupling, with a core electron lifted to the Fermi level on one atom in a supercell of 88 atoms, and the valence electrons relaxed (ΔSCF). Our own script subtracts the reference crystal's result", "program": "VASP 6.6.1", "known_error": "Our only tests on magnets were ten lines of Fe, Co, Ni, NiO, Co₃Sn₂S₂, CuBi₂O₄ and VN (to which r²SCAN gives moments), of which divalent Cu's lay 1.5 eV below the measured one, and the others from 0.7 below to 0.4 above, while in ionic oxides without moments most lines were about 1 eV too high."}, "notes": ["The spins were started in the crystal's ferromagnetic order, but without its U. The reference, IrO₂, is calculated with no moments allowed, so any shift includes what the moments themselves do.", "A positive shift is a higher binding energy than the reference's. The initial-state part is from the level's depth in the ground state, and the screening part is positive where the hole is screened less well than in the reference. Satellites, vibrations and surfaces are left out.", "The level's depth is from the crystal's own cell, and the screening part from two runs of the supercell with the same settings, with the hole and without. There the hole's atom is a species of its own, and the others may have softer PAW files.", "The reference was calculated at its measured structure.", "The remaining notes are on the crystal's structure and ground state.", "r²SCAN+U can choose the wrong magnetic order, or give one to a crystal that really has none.", "A U can give moments to a compound with one d electron that really has none, as it does the metal SrVO₃, and VO₂, whose ions really pair."], "caution": "Some of these results are doubtful; see the notes after them.", "values": {"binding_energy_shift_eV": null, "counted_from": "the Fermi level", "reference_counted_from": "the Fermi level"}, "structure": {"origin_choice": 2, "cell": {"a": 10.002}, "sites": [["Y", "16c", 0, 0, 0], ["V", "16d", 0.5, 0.5, 0.5], ["O", "8a", 0.125, 0.125, 0.125], ["O", "48f", 0.4201, 0.125, 0.125]], "relaxed_in": "r²SCAN+U (U = 1 eV on V)", "starting_structure": "a calculated one from the Materials Project"}, "ground_state": {"method": "r²SCAN+U", "program": "our DFT code", "energy_above_hull_meV_per_atom": 40, "magnetic_order": "ferromagnetic"}, "notes_on_the_results": {"notes": ["A magnetic oxide or halide that has no gap here may be a false metal, whose orbitals can rearrange throughout the supercell once the hole lowers the symmetry, and so make the hole too cheap. In a cell of 22 atoms a hole's cost differs by 0.27 eV, for that reason or another, so these numbers aren't counted as this crystal's values.", "These are the figures that aren't counted. O1: 529.77 eV, which is 0.23 lower than in IrO₂: −1.75 from the level's depth in the ground state, and +1.52 from the screening of the hole. O2: 528.85 eV, which is 1.15 lower than in IrO₂: −1.72 from the level's depth in the ground state, and +0.58 from the screening of the hole.", "Its ground state has a gap, but any that it has in VASP's r²SCAN is too narrow to be told from none on this mesh, so it is treated as a metal.", "The remaining notes are on the crystal's structure and ground state.", "Learned potentials relaxed some other structures of this formula and put them higher, and DFT didn't calculate them, so one may still be lower."]}, "run_times": {"this_property": ["VASP, r²SCAN ground state with its core levels, 2 runs: 61 s (6 atoms, 1,408 k-points) and 7.3 min (22 atoms, 6×6×6 k-mesh, spin-polarised) on 16 vCPUs (AMD EPYC).", "VASP, r²SCAN ΔSCF core-level binding energy from a ground state and a core-hole run, 5 runs: from 8.6 min (22 atoms, 5×5×5 k-mesh, spin-polarised) to 73 min (88 atoms, 3×3×3 k-mesh, spin-polarised) on 16 vCPUs, summing to 2.0 h.", "Together these used 34 vCPU-hours.", "Its runs, timed or not, include those on its reference."]}}